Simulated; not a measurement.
{"formula": "LaCuAu", "space_group": "P-6m2", "property": "optical response and colour of a metal", "method": {"name": "r²SCAN", "program": "dft", "known_error": "In our tests on 21 metals, its reflectance near 633 nm missed the measured one by 4 percentage points in the median, but by 19 to 28 in copper, TiN and AuAl₂, and in an earlier test by 38 in VN."}, "notes": ["The spectrum is that of independent particles, without local fields or spin–orbit coupling. The free electrons' damping isn't calculated, but taken as 0.1 eV. The transitions between bands are smeared by 0.1 eV, and their lifetimes, which would smooth peaks and dips, are left out.", "A reflectance is a flat surface's at normal incidence, and the colour is that of its mirror reflection in daylight. They and ε are means over polarisations. The film is free-standing and has that mean ε, and the sunlight is AM1.5G. The sphere is far smaller than the wavelength, and a value for a range is a mean over photon energy. The dip is the lowest clear local minimum from 390 to 750 nm, and its place is only rough.", "r²SCAN puts the filled d bands of Cu and Au too high, so any transitions from them begin too low, in a true metal by some tenths of an eV. r²SCAN misplaces the f levels of La, so the transitions from or to them are unreliable.", "The lowest plasmon is taken as the first energy at which ε₁ rises through zero with an ε₂ under 2, or under 5 if that zero is sharp. The strongest peak of energy loss can lie far higher. Over 8 eV ε₁ often grazes zero, so the plasmon can be many eV wide, and another zero could have counted. Its energy hasn't been tested against measurement."], "structure": {"cell": {"a": 4.496, "c": 3.87}, "sites": [["La", "1a", 0, 0, 0], ["Cu", "1d", "1/3", "2/3", 0.5], ["Au", "1f", "2/3", "1/3", 0.5]], "relaxed_in": "r²SCAN", "starting_structure": "a calculated one from the Alexandria database"}, "values": {"unscreened_plasma_energy_of_free_electrons_eV": 4.95, "least_unscreened_plasma_energy_over_polarisations_eV": 4.18, "polarisation_of_plasmon_and_onset": "across c", "lowest_plasmon_eV": 11.54, "interband_onset_eV": null, "reflectance_percent": {"450 nm": 44, "550 nm": 49, "633 nm": 73, "650 nm": 75}, "permittivity_at_633_nm": {"ε1": -10, "ε2": 6.7}, "dip_in_reflectance": {"wavelength_nm": 510, "reflectance_percent": 39}, "interband_ε2": {"0.5 eV": 58, "0.75 eV": 52, "1 eV": 44, "1.25 eV": 39, "1.5 eV": 19, "2 eV": 6.1, "3 eV": 8.4, "5 eV": 5.3}, "plasmonic_quality_−ε1/ε2_at_633_nm": 1.5, "colour_CIELAB": {"L*": 78, "a*": 16, "b*": 11, "C*": 19}, "sunlight_absorbed_by_an_opaque_piece_percent": 34, "daylight_through_a_10_nm_film_percent": 51, "width_of_hyperbolic_range_eV": 0.0, "absorption_of_a_small_sphere_in_water_um2_per_um3": {"400 to 700 nm": 28, "700 to 1350 nm": 3.5}, "mean_interband_ε2_from_800_to_2500_nm": 43}, "ground_state": {"method": "r²SCAN", "program": "dft", "energy_above_hull_meV_per_atom": 5, "magnetic_order": "none"}, "notes_on_the_results": {"notes": ["The free electrons' plasma energy is 4.95 eV (5.3 across c and 4.2 along c). The plasmon is given for light polarised across c, where the crystal conducts best. That polarisation's ε₁ first rises through zero at 4.89 eV, but with an ε₂ of 3.9 that is too damped to count as a plasmon. With such a loss a zero counts only if its width is under a fifth of its energy, and this one's width is 2.19 eV. The lowest zero that is sharp, or has little loss, is the plasmon at 11.54 eV.", "Up to 8 eV, the mean ε₂ of the transitions between bands has local peaks of 58 at 0.6 eV, 9.3 at 2.8 eV and 7.4 at 6.1 eV. For light polarised across c, the ε₂ of the transitions between bands is already over 1 at 0.3 eV, the lowest energy that is looked at, so no onset is given. A clear window, in which it stays under 1 just above the plasmon, is looked for only where the plasmon lies under 5 eV.", "At 633 nm, depending on the polarisation, it reflects 76% across c and 67% along c, a contrast of 9 points.", "Between 0.5 and 5 eV, a small sphere of it in water absorbs with its most prominent peak at 4.67 eV, where its cross-section for each volume is 79 μm² per μm³ and ε is −1.3 + 4.2i for the polarisation that absorbs most. The sphere's plasmon needs ε₁ near −3.5 and a small ε₂.", "From 5.03 eV to 6.10 eV, ε₁ is negative for one polarisation and positive for another, and that is the widest of several such stretches. But to count as hyperbolic it has to be larger in size than ε₂ in both, and no such range is 0.05 eV wide. Within that stretch it comes nearest at 5.57 eV, where ε is 1.8 + 4.7i across c and −2.1 + 5.4i along c."]}, "run_times": {"this_property": ["r²SCAN single point with independent-particle optics (3 atoms, 1,100 k-points, 58 bands, k·p interpolation between the k-points): 36 s on 4 vCPUs (AMD EPYC)."]}}